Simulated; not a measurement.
{"material": "amorphous SiO₂/largely crystalline HfO₂ with an oxide layer of 50% La and 50% Pr", "family": "dipole layers between amorphous silica and largely crystalline hafnia", "design": {"dopant": "Pr", "codopant": "La", "share": 50}, "added_cations_1e14_per_cm2": {"La": 3.63, "Pr": 3.63}, "method": "Learned potentials made this structure. NEP89 quenched the two films, and PET-MAD relaxed them, and then, with every mass set to 25 u, melted the middle of the stack at 5000 K, held it at 3200 K for 4.5 ps, cooled it to 1400 K in 9 ps and then to 100 K, and relaxed it. r²SCAN in our DFT code at 500 eV (PAW, Γ point, dipole correction) then relaxed it for up to 12 steps, towards 0.12 eV/Å. Atoms tagged 0 stayed where the potentials put them, and those tagged 2 moved as one body. The undoped stacks' and crystalline oxides' values were calculated beforehand in our DFT code, with the same PAW files. A threshold shift is the vacuum step of a blank, which is the same stack with a layer of HfO₂, less this stack's. The learned potential is poor for open 4f shells, so it melted La in place of Pr, and only the DFT relaxation tells the two apart. There Pr is trivalent, with its 4f electrons held in the core, so their levels are left out of the gap.", "check_against_measurements": "This method missed its check: for six elements, differences between mean shifts were 0.32 V off, where 0.25 was allowed and predicting no change gives 0.44. That supports a large change's direction, and not its size. The other quantities are unchecked. No measured shift was compared for Pr.", "limits": "There is no silicon channel, gate metal or fixed charge, and the layer was put at the interface by hand. The potentials have no explicit long-range electrostatics. PET-MAD's energies favour large dipoles more than r²SCAN's do, so it probably exaggerates differences between layers. The slab's free faces can set its gap. The melt's height is fixed by an assumed volume for each oxide, which the added thickness mostly repeats.", "note": "This is one small glass. Its step scatters from glass to glass by 0.6 to 1.2 V, depending on the layer, so only the mean of many is a prediction. A state's shares are as our DFT code divides it among the atoms, and another division would give other shares.", "caution": "Some of these results are doubtful; see the notes after them.", "zero_of_the_shifts": "The blank only adds HfO₂ to HfO₂, which should shift nothing, yet its vacuum step lies 0.26 ± 0.05 V from that of the stack with no layer, for an unknown cause. So the zero of these shifts is unsure by about that much, and those from the blank were mostly more negative than the measured ones.", "threshold_shift_of_all_cells_V": {"mean": -0.665, "standard_error": 0.074, "cells": 126, "mean_from_the_stack_with_no_layer": -0.4}, "r2SCAN": {"vacuum_step_hafnia_less_silica_eV": -0.971, "slab_gap_eV": 3.823, "highest_filled_state_shares": {"Si": 0.0, "O": 0.94, "Hf": 0.06, "La": 0.0, "Pr": 0.0}, "lowest_empty_state_shares": {"Si": 0.02, "O": 0.42, "Hf": 0.03, "La": 0.22, "Pr": 0.31}, "threshold_shift_V": -1.112, "largest_force_left_eV_per_angstrom": 0.109, "dopants": {"La": {"effective_coordination_number": 4.84, "oxygen_bond_angstrom": 2.388, "share_of_its_oxygens_on_Si": 0.56, "share_of_its_oxygens_on_Hf": 0.33}, "Pr": {"effective_coordination_number": 5.74, "oxygen_bond_angstrom": 2.416, "share_of_its_oxygens_on_Si": 0.45, "share_of_its_oxygens_on_Hf": 0.64}}, "Si_O_Si_bridges": 40, "oxygens_on_one_Si": 16, "O_O_bonds": 0}, "structure_from_the_learned_potentials": {"cell_angstrom": [10.5, 10.5, 29.0], "elements": "Si Si Si O O Si O Si O O O O O Si O Si O Si O O O Si O O Si O O O O O Si Si Si O Si Si O Si O O O O Si O Si O O O O O Si Si O O O Si Si O O O Si O O Si O O O O O O O O Hf O O O Hf O O O O O O O O O O O Hf Hf O O O O Hf O Hf Hf Hf Hf Hf O O O O Hf O Hf O Hf Hf O O O O Hf O O Hf O Hf Hf Hf O O Hf Hf O Hf Hf O O O O Hf O O O O O O O O O O La O O O O O O O Pr Pr La O O O O Pr La La Pr", "tags": "10000010011110101010001000001111110011000001101000111111111011110110100012221221221222211111122111212121121212221121112221122111221221211122122111111111111111111111", "positions_angstrom": [[3.154, 2.772, 10.9], [4.351, 6.326, 8.594], [2.448, 8.462, 7.745], [2.838, 4.144, 5.905], [7.627, 9.33, 5.047], [5.653, 1.527, 7.494], [5.215, 0.644, 8.773], [7.677, 0.293, 5.742], [6.146, 0.677, 6.175], [0.959, 8.431, 12.12], [4.012, 7.687, 12.584], [4.04, 6.739, 10.181], [2.228, 2.356, 12.217], [7.079, 5.138, 5.847], [9.01, 6.536, 12.2], [1.261, 4.443, 6.155], [0.223, 2.966, 9.853], [0.442, 7.311, 6.096], [3.8, 9.492, 10.586], [1.574, 8.473, 6.362], [0.241, 3.421, 5.354], [9.214, 2.897, 5.67], [0.437, 0.202, 10.707], [8.537, 1.519, 5.011], [8.112, 7.9, 5.677], [5.745, 7.101, 8.436], [7.882, 7.853, 7.298], [10.353, 6.924, 7.546], [7.804, 8.351, 15.829], [1.82, 4.321, 13.964], [0.206, 7.256, 9.121], [10.374, 9.233, 11.257], [8.701, 3.13, 12.716], [0.462, 5.783, 9.878], [7.291, 6.694, 8.287], [4.309, 4.074, 6.583], [9.411, 3.778, 14.04], [7.942, 5.712, 11.29], [3.362, 9.729, 8.093], [4.557, 2.524, 6.896], [8.149, 4.062, 5.286], [8.451, 0.153, 7.159], [8.473, 1.536, 8.028], [9.787, 8.248, 10.047], [3.837, 0.091, 9.399], [7.405, 5.312, 7.439], [1.518, 8.202, 9.043], [3.285, 7.091, 7.659], [7.002, 2.208, 8.098], [9.685, 7.836, 5.243], [4.345, 8.218, 14.139], [10.138, 1.603, 10.496], [7.943, 6.251, 9.73], [2.448, 4.042, 10.096], [9.162, 9.632, 12.316], [2.291, 2.766, 13.789], [4.269, 2.49, 15.944], [8.908, 1.22, 9.539], [8.254, 4.11, 11.506], [4.376, 4.826, 8.018], [4.518, 8.097, 11.039], [4.524, 3.343, 11.466], [3.752, 0.991, 16.295], [1.021, 4.294, 9.374], [0.984, 4.418, 7.774], [3.097, 1.445, 9.932], [3.857, 2.793, 14.351], [9.368, 2.627, 7.268], [5.567, 9.282, 14.18], [7.318, 6.586, 5.113], [1.026, 5.926, 5.517], [5.529, 4.662, 5.658], [1.193, 9.884, 19.794], [3.776, 6.448, 22.167], [6.263, 1.202, 23.926], [3.776, 9.947, 22.168], [6.409, 3.129, 19.861], [6.306, 6.448, 21.969], [1.058, 6.444, 21.99], [8.039, 6.42, 18.242], [6.262, 4.699, 23.923], [3.464, 1.194, 23.987], [5.573, 1.268, 20.236], [8.703, 8.196, 23.989], [1.018, 4.694, 23.946], [6.263, 8.204, 23.919], [9.032, 2.941, 22.174], [10.457, 10.115, 18.18], [6.374, 9.881, 19.797], [3.82, 8.11, 18.69], [7.642, 8.366, 20.003], [10.428, 4.708, 20.35], [5.029, 4.707, 20.345], [6.305, 9.955, 21.965], [2.315, 6.445, 23.569], [5.273, 9.444, 18.076], [1.23, 6.414, 19.826], [7.686, 3.148, 15.386], [10.15, 1.193, 22.469], [9.289, 1.248, 18.237], [7.556, 9.946, 23.554], [0.011, 8.036, 20.146], [1.06, 9.946, 21.988], [5.774, 3.8, 18.104], [2.44, 4.314, 19.642], [2.314, 2.943, 23.569], [8.204, 2.75, 19.042], [10.147, 4.692, 22.472], [5.282, 6.549, 18.287], [7.556, 6.446, 23.556], [2.315, 9.945, 23.57], [9.032, 9.944, 22.172], [6.541, 4.627, 14.704], [5.107, 8.192, 20.332], [6.307, 2.944, 21.966], [1.261, 2.721, 19.9], [2.303, 1.08, 19.673], [10.259, 1.152, 20.276], [7.555, 2.942, 23.555], [3.463, 8.195, 23.986], [4.894, 4.697, 22.45], [4.046, 4.786, 18.517], [6.705, 6.66, 19.883], [1.06, 2.939, 21.987], [3.778, 2.946, 22.17], [9.055, 4.664, 18.78], [2.217, 10.188, 16.015], [7.602, 0.163, 18.378], [4.893, 8.199, 22.448], [4.895, 1.197, 22.449], [2.47, 8.242, 20.137], [1.019, 8.196, 23.946], [8.702, 4.692, 23.987], [5.897, 2.246, 15.929], [10.148, 8.195, 22.471], [7.641, 4.868, 20.217], [0.363, 9.672, 15.507], [8.678, 4.348, 16.674], [1.019, 1.197, 23.946], [8.705, 1.192, 23.988], [0.162, 2.938, 18.156], [9.033, 6.445, 22.177], [3.462, 4.697, 23.984], [8.7, 1.411, 16.174], [6.068, 8.474, 11.094], [9.781, 8.029, 17.131], [2.397, 9.295, 17.754], [2.751, 6.43, 18.283], [7.662, 2.152, 13.512], [4.802, 6.837, 14.856], [3.505, 3.671, 16.789], [3.044, 8.888, 14.825], [1.472, 1.67, 14.703], [9.863, 0.603, 14.148], [6.37, 10.34, 16.295], [7.341, 8.283, 12.861], [9.726, 2.044, 12.021], [0.149, 5.935, 18.11], [6.533, 6.015, 12.014], [0.159, 6.533, 15.303], [0.629, 4.488, 16.154], [4.872, 4.913, 13.096], [0.634, 6.448, 13.122], [6.688, 6.282, 16.332]]}, "structure_after_r2SCAN": {"cell_angstrom": [10.5, 10.5, 29.0], "elements": "Si Si Si O O Si O Si O O O O O Si O Si O Si O O O Si O O Si O O O O O Si Si Si O Si Si O Si O O O O Si O Si O O O O O Si Si O O O Si Si O O O Si O O Si O O O O O O O O Hf O O O Hf O O O O O O O O O O O Hf Hf O O O O Hf O Hf Hf Hf Hf Hf O O O O Hf O Hf O Hf Hf O O O O Hf O O Hf O Hf Hf Hf O O Hf Hf O Hf Hf O O O O Hf O O O O O O O O O O La O O O O O O O Pr Pr La O O O O Pr La La Pr", "tags": "10000010011110101010001000001111110011000001101000111111111011110110100012221221221222211111122111212121121212221121112221122111221221211122122111111111111111111111", "positions_angstrom": [[3.136, 2.75, 10.755], [4.351, 6.326, 8.594], [2.448, 8.462, 7.745], [2.838, 4.144, 5.905], [7.627, 9.33, 5.047], [5.653, 1.527, 7.494], [5.233, 0.627, 8.769], [7.677, 0.293, 5.742], [6.146, 0.677, 6.175], [0.959, 8.551, 11.999], [3.811, 7.604, 12.473], [3.997, 6.716, 10.157], [2.156, 2.321, 12.015], [7.079, 5.138, 5.847], [9.044, 6.571, 12.146], [1.261, 4.443, 6.155], [0.224, 2.993, 9.794], [0.442, 7.311, 6.096], [3.75, 9.518, 10.573], [1.574, 8.473, 6.362], [0.241, 3.421, 5.354], [9.214, 2.897, 5.67], [0.466, 0.227, 10.564], [8.537, 1.519, 5.011], [8.112, 7.9, 5.677], [5.745, 7.101, 8.436], [7.882, 7.853, 7.298], [10.353, 6.924, 7.546], [7.604, 8.209, 15.455], [1.752, 4.316, 13.737], [0.199, 7.274, 9.108], [10.346, 9.298, 11.143], [8.67, 3.11, 12.569], [0.458, 5.812, 9.881], [7.291, 6.694, 8.287], [4.309, 4.074, 6.583], [9.327, 3.655, 13.959], [7.984, 5.734, 11.252], [3.362, 9.729, 8.093], [4.557, 2.524, 6.896], [8.149, 4.062, 5.286], [8.451, 0.153, 7.159], [8.473, 1.536, 8.028], [9.754, 8.296, 9.957], [3.834, 0.096, 9.372], [7.405, 5.312, 7.439], [1.523, 8.2, 9.041], [3.285, 7.091, 7.659], [7.002, 2.208, 8.098], [9.685, 7.836, 5.243], [4.184, 8.121, 14.012], [10.166, 1.625, 10.424], [7.977, 6.283, 9.704], [2.457, 4.082, 10.039], [9.111, 9.703, 12.16], [2.171, 2.748, 13.574], [4.088, 2.338, 15.678], [8.888, 1.24, 9.538], [8.325, 4.135, 11.374], [4.376, 4.826, 8.018], [4.429, 8.096, 11.005], [4.535, 3.25, 11.297], [3.585, 0.832, 16.002], [1.014, 4.332, 9.363], [0.984, 4.418, 7.774], [3.044, 1.46, 9.759], [3.738, 2.695, 14.096], [9.368, 2.627, 7.268], [5.363, 9.219, 14.002], [7.318, 6.586, 5.113], [1.026, 5.926, 5.517], [5.529, 4.662, 5.658], [1.006, 9.733, 19.442], [3.51, 6.314, 21.803], [5.998, 1.068, 23.562], [3.511, 9.814, 21.805], [6.172, 3.006, 19.498], [6.04, 6.314, 21.605], [0.793, 6.31, 21.626], [7.856, 6.331, 17.975], [5.997, 4.565, 23.56], [3.198, 1.06, 23.623], [5.345, 1.135, 19.858], [8.438, 8.062, 23.626], [0.752, 4.561, 23.582], [5.998, 8.07, 23.555], [8.767, 2.807, 21.811], [10.295, 10.017, 17.811], [6.144, 9.741, 19.459], [3.607, 7.963, 18.349], [7.4, 8.233, 19.752], [10.195, 4.558, 20.008], [4.769, 4.559, 19.985], [6.04, 9.821, 21.601], [2.049, 6.311, 23.206], [5.067, 9.286, 17.73], [1.021, 6.268, 19.47], [7.463, 3.025, 15.151], [9.885, 1.059, 22.106], [9.082, 1.108, 17.958], [7.29, 9.812, 23.19], [-0.207, 7.903, 19.707], [0.794, 9.812, 21.625], [5.593, 3.741, 17.738], [2.199, 4.195, 19.285], [2.049, 2.81, 23.205], [7.956, 2.625, 18.676], [9.882, 4.559, 22.108], [5.071, 6.418, 17.94], [7.29, 6.312, 23.192], [2.049, 9.811, 23.206], [8.767, 9.81, 21.809], [6.319, 4.484, 14.478], [4.868, 8.054, 19.978], [6.042, 2.81, 21.603], [1.032, 2.604, 19.548], [2.07, 0.962, 19.364], [10.006, 1.037, 19.918], [7.29, 2.808, 23.192], [3.198, 8.061, 23.622], [4.629, 4.564, 22.086], [3.823, 4.666, 18.162], [6.482, 6.532, 19.558], [0.794, 2.805, 21.624], [3.513, 2.812, 21.807], [8.817, 4.545, 18.463], [2.011, 10.075, 15.788], [7.439, -0.029, 18.089], [4.628, 8.065, 22.084], [4.63, 1.064, 22.086], [2.262, 8.081, 19.818], [0.753, 8.063, 23.583], [8.436, 4.558, 23.624], [5.711, 2.085, 15.682], [9.883, 8.062, 22.108], [7.395, 4.722, 19.898], [0.204, 9.558, 15.194], [8.435, 4.276, 16.387], [0.754, 1.063, 23.583], [8.44, 1.058, 23.624], [-0.056, 2.794, 17.79], [8.768, 6.311, 21.814], [3.196, 4.563, 23.621], [8.439, 1.249, 15.881], [5.975, 8.434, 11.099], [9.6, 7.902, 16.84], [2.178, 9.191, 17.515], [2.533, 6.298, 17.924], [7.55, 2.138, 13.24], [4.655, 6.741, 14.704], [3.268, 3.481, 16.517], [2.843, 8.703, 14.693], [1.292, 1.715, 14.502], [9.732, 0.643, 13.974], [6.198, 10.239, 16.023], [7.335, 8.275, 12.82], [9.762, 2.056, 11.943], [-0.055, 5.77, 17.785], [6.569, 5.989, 11.976], [0.028, 6.48, 15.09], [0.396, 4.345, 15.842], [4.752, 4.889, 12.857], [0.75, 6.58, 13.001], [6.523, 6.15, 16.069]]}, "notes_on_the_results": {"known_limit": "Where our DFT code holds a lanthanide's 4f shell in the core, it uses pslibrary's PAW files with an added f projector. That projector was set by agreement with VASP, so a repeat in VASP isn't wholly independent. "}, "run_times": ["melt and quench of 2 cells with the learned potential PET-MAD, 64 runs (164 atoms): 2,612 to 6,873 s each on 4 vCPUs (AMD EPYC, Intel Xeon).", "r²SCAN relaxation in our DFT code, 126 runs (164 atoms): 172 to 1,145 s each on 16 vCPUs (AMD EPYC, Intel Xeon).", "HSE06 single point in our DFT code, 4 runs (164 atoms): 485 to 807 s each on 16 vCPUs (AMD EPYC, Intel Xeon)."]}